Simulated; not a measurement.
{"formula": "Ni4Zn3Ga", "space_group": "Pmma", "property": "optical response and colour of a metal", "method": {"name": "r²SCAN", "program": "dft", "known_error": "In our tests on 21 metals, its reflectance near 633 nm missed the measured one by 4 percentage points in the median, but by 19 to 28 in copper, TiN and AuAl₂, and in an earlier test by 38 in VN."}, "notes": ["The spectrum is that of independent particles, without local fields or spin–orbit coupling. The free electrons' damping isn't calculated, but taken as 0.1 eV. The transitions between bands are smeared by 0.1 eV, and their lifetimes, which would smooth peaks and dips, are left out.", "A reflectance is a flat surface's at normal incidence, and the colour is that of its mirror reflection in daylight. They and ε are means over polarisations. The film is free-standing and has that mean ε, and the sunlight is AM1.5G. The sphere is far smaller than the wavelength, and a value for a range is a mean over photon energy.", "The lowest plasmon is taken as the first energy at which ε₁ rises through zero with an ε₂ under 2, or under 5 if that zero is sharp. The strongest peak of energy loss can lie far higher. Over 8 eV ε₁ often grazes zero, so the plasmon can be many eV wide, and another zero could have counted. Its energy hasn't been tested against measurement."], "caution": "The crystal's structure or ground state is in some doubt; see the notes after the results.", "structure": {"cell": {"a": 8.287, "b": 5.369, "c": 4.191}, "sites": [["Ni", "4g", 0, 0.2519, 0], ["Ni", "4k", 0.25, 0.2523, 0.4245], ["Zn", "2c", 0, 0, 0.5], ["Zn", "2e", 0.25, 0, 0.9322], ["Zn", "2f", 0.25, 0.5, 0.9327], ["Ga", "2d", 0, 0.5, 0.5]], "relaxed_in": "r²SCAN", "starting_structure": "a calculated one from the Alexandria database"}, "values": {"unscreened_plasma_energy_of_free_electrons_eV": 5.72, "least_unscreened_plasma_energy_over_polarisations_eV": 4.75, "polarisation_of_plasmon_and_onset": "along c", "lowest_plasmon_eV": 14.18, "interband_onset_eV": null, "reflectance_percent": {"450 nm": 44, "550 nm": 54, "633 nm": 60, "650 nm": 61}, "permittivity_at_633_nm": {"ε1": -6.7, "ε2": 13}, "interband_ε2": {"0.5 eV": 41, "0.75 eV": 39, "1 eV": 23, "1.25 eV": 18, "1.5 eV": 17, "2 eV": 13, "3 eV": 6.4, "5 eV": 8.5}, "plasmonic_quality_−ε1/ε2_at_633_nm": 0.5, "colour_CIELAB": {"L*": 79, "a*": 1, "b*": 11, "C*": 11}, "sunlight_absorbed_by_an_opaque_piece_percent": 37, "daylight_through_a_10_nm_film_percent": 36, "width_of_hyperbolic_range_eV": 0.0, "absorption_of_a_small_sphere_in_water_um2_per_um3": {"400 to 700 nm": 26, "700 to 1350 nm": 5.7}, "mean_interband_ε2_from_800_to_2500_nm": 27}, "ground_state": {"method": "r²SCAN", "program": "dft", "energy_above_hull_meV_per_atom": 6, "magnetic_order": "none"}, "notes_on_the_results": {"notes": ["The free electrons' plasma energy is 5.72 eV (6.0 along a, 4.8 along b and 6.3 along c). The plasmon is given for light polarised along c, where the crystal conducts best. That polarisation's ε₁ first rises through zero at 3.18 eV, but with an ε₂ of 6.2 that is too damped to count as a plasmon. The lowest zero that is sharp, or has little loss, is the plasmon at 14.18 eV.", "Up to 8 eV, the mean ε₂ of the transitions between bands has a local peak of 15 at 4.2 eV. For light polarised along c, the ε₂ of the transitions between bands is already over 1 at 0.3 eV, the lowest energy that is looked at, so no onset is given. A clear window, in which it stays under 1 just above the plasmon, is looked for only where the plasmon lies under 5 eV.", "At 633 nm, depending on the polarisation, it reflects 64% along a, 55% along b and 61% along c, a contrast of 9 points.", "Between 0.5 and 5 eV, a small sphere of it in water absorbs with its most prominent peak at 2.93 eV, where its cross-section for each volume is 37 μm² per μm³ and ε is −2.8 + 7.5i for the polarisation that absorbs most. By 5 eV that cross-section has risen further, to 61. The sphere's plasmon needs ε₁ near −3.5 and a small ε₂.", "From 2.75 eV to 3.17 eV, ε₁ is negative for one polarisation and positive for another, and that is the widest of several such stretches. But to count as hyperbolic it has to be larger in size than ε₂ in both, and no such range is 0.05 eV wide. Within that stretch it comes nearest at 2.99 eV, where ε is 0.31 + 6.6i along a, 1.8 + 6.1i along b and −2.2 + 7.1i along c.", "The remaining notes are on the crystal's structure and ground state.", "Another structure of this formula, one from our own calculations in space group Cmcm, lies 5 meV per atom below the crystal."]}, "run_times": {"this_property": ["r²SCAN single point with independent-particle optics (16 atoms, 320 k-points, 160-point k-mesh for the optics, 225 bands, k·p interpolation between the k-points): 6.3 min on 4 vCPUs (Intel Xeon)."]}}